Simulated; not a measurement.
{"formula": "YbAg2", "space_group": "Imma", "property": "optical response and colour of a metal", "method": {"name": "r²SCAN", "program": "dft", "known_error": "In our tests on 21 metals, its reflectance near 633 nm missed the measured one by 4 percentage points in the median, but by 19 to 28 in copper, TiN and AuAl₂, and in an earlier test by 38 in VN."}, "notes": ["The spectrum is that of independent particles, without local fields or spin–orbit coupling. The free electrons' damping isn't calculated, but taken as 0.1 eV. The transitions between bands are smeared by 0.1 eV, and their lifetimes, which would smooth peaks and dips, are left out.", "A reflectance is a flat surface's at normal incidence, and the colour is that of its mirror reflection in daylight. They and ε are means over polarisations. The film is free-standing and has that mean ε, and the sunlight is AM1.5G. The sphere is far smaller than the wavelength, and a value for a range is a mean over photon energy. The dip is the lowest clear local minimum from 390 to 750 nm, and its place is only rough.", "r²SCAN puts the filled d bands of Ag too high, so any transitions from them begin too low, in a true metal by some tenths of an eV. Correlation, which makes the electrons of a narrow f band heavier, is left out, so the real plasma energies are probably lower. r²SCAN misplaces the f levels of Yb, so the transitions from or to them are unreliable.", "The lowest plasmon is taken as the first energy at which ε₁ rises through zero with an ε₂ under 2, or under 5 if that zero is sharp. The strongest peak of energy loss can lie far higher. Over 8 eV ε₁ often grazes zero, so the plasmon can be many eV wide, and another zero could have counted. Its energy hasn't been tested against measurement.", "The remaining notes are on the crystal's structure and ground state.", "r²SCAN binds trivalent Yb too weakly, by about 0.6 eV for each Yb atom beyond its usual error, and divalent YbCl₂ by 0.4, in our tests against measurement. It also puts Yb's filled 4f levels too high, which narrows the gap of a compound of divalent Yb or closes it."], "caution": "The crystal's structure or ground state is in some doubt; see the notes after the results.", "values": {"unscreened_plasma_energy_of_free_electrons_eV": 4.16, "least_unscreened_plasma_energy_over_polarisations_eV": 3.86, "polarisation_of_plasmon_and_onset": "along a", "lowest_plasmon_eV": 8.5, "interband_onset_eV": null, "reflectance_percent": {"450 nm": 72, "550 nm": 73, "633 nm": 67, "650 nm": 67}, "permittivity_at_633_nm": {"ε1": -12, "ε2": 16}, "dip_in_reflectance": {"wavelength_nm": 700, "reflectance_percent": 66}, "interband_ε2": {"0.5 eV": 125, "0.75 eV": 62, "1 eV": 34, "1.25 eV": 25, "1.5 eV": 18, "2 eV": 15, "3 eV": 3.9, "5 eV": 4.2}, "plasmonic_quality_−ε1/ε2_at_633_nm": 0.75, "colour_CIELAB": {"L*": 88, "a*": -4, "b*": 0, "C*": 4}, "sunlight_absorbed_by_an_opaque_piece_percent": 28, "daylight_through_a_10_nm_film_percent": 30, "width_of_hyperbolic_range_eV": 0.0, "absorption_of_a_small_sphere_in_water_um2_per_um3": {"400 to 700 nm": 25, "700 to 1350 nm": 4.9}, "mean_interband_ε2_from_800_to_2500_nm": 47}, "structure": {"cell": {"a": 4.641, "b": 7.084, "c": 8.127}, "sites": [["Yb", "4e", 0, 0.25, 0.0441], ["Ag", "8h", 0, 0.0463, 0.6625]], "relaxed_in": "r²SCAN", "starting_structure": "a calculated one from the Materials Project"}, "ground_state": {"method": "r²SCAN", "program": "dft", "energy_above_hull_meV_per_atom": 0, "magnetic_order": "none"}, "notes_on_the_results": {"notes": ["The free electrons' plasma energy is 4.16 eV (4.7 along a, 3.9 along b and 3.9 along c). The plasmon is given for light polarised along a, where the crystal conducts best. That polarisation's ε₁ first rises through zero at 3.96 eV, but with an ε₂ of 2.3 that is too damped to count as a plasmon. With such a loss a zero counts only if its width is under a fifth of its energy, and this one's width is 1.13 eV. The lowest zero that is sharp, or has little loss, is the plasmon at 8.50 eV.", "Up to 8 eV, the mean ε₂ of the transitions between bands has a local peak of 4.3 at 5.3 eV. For light polarised along a, the ε₂ of the transitions between bands is already over 1 at 0.3 eV, the lowest energy that is looked at, so no onset is given. A clear window, in which it stays under 1 just above the plasmon, is looked for only where the plasmon lies under 5 eV.", "At 633 nm, by axis, ε is −16 + 13i along a, −2.9 + 15i along b and −17 + 19i along c. Depending on the polarisation, it reflects 75% along a, 53% along b and 73% along c, a contrast of 21 points by the unrounded values.", "Between 0.5 and 5 eV, a small sphere of it in water absorbs with its most prominent peak at 3.41 eV, where its cross-section for each volume is 134 μm² per μm³ and ε is −3.3 + 2.1i for the polarisation that absorbs most. The sphere's plasmon needs ε₁ near −3.5 and a small ε₂.", "From 5.03 eV to 5.95 eV, ε₁ is negative for one polarisation and positive for another, and that is the widest of several such stretches. But to count as hyperbolic it has to be larger in size than ε₂ in both, and no such range is 0.05 eV wide. Within that stretch it comes nearest at 5.44 eV, where ε is −0.79 + 4.4i along a, 1.0 + 3.8i along b and −0.45 + 4.1i along c.", "The remaining notes are on the crystal's structure and ground state.", "Only estimates put some other structures of this formula higher, so one may still be lower. They rest partly on a stored DFT result in the DFT code's r²SCAN+D4, shifted by a fit to the scale of the DFT code's r²SCAN, and partly on a structure that a learned potential relaxed, and DFT didn't.", "Spin–orbit coupling takes the ground state's density of states at the Fermi level from 0.57 to 1.26 per eV per atom. So large a change may come from a sharp peak, and is then unreliable."]}, "run_times": {"this_property": ["r²SCAN single point with independent-particle optics (6 atoms, 500 k-points, 49 empty bands): 22 min on 4 vCPUs (AMD EPYC)."]}}